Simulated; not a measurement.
{"formula": "Ca6AuN3Br2", "space_group": "P-3m1", "property": "effective masses", "method": {"name": "r²SCAN without spin–orbit coupling or phonons, as the bare bands' conductivity masses, averaged over each edge's carriers at 300 K", "program": "The DFT code and BoltzTraP2 26.3.1", "known_error": "We have no test on bands as narrow as its holes', whose masses depend strongly on the functional, and whose real carriers often hop as small polarons, while in our tests the electrons' masses of 12 semiconductors were 8% off HSE06's."}, "notes": ["A carrier's mass is the harmonic mean over directions.", "The distance to the next band is the least at one k-point, among the states within 0.1 eV of the edge.", "Spin–orbit coupling on its heavy atoms can change the masses markedly.", "Values are capped at 50 mₑ. A heavier mass is only rough, and the interpolation's noise can make it far too light.", "The remaining notes are on the crystal's structure and ground state.", "In our tests on compounds of Rh, Ir, Pd, Pt or Au with oxygen or a halogen, the gap in r²SCAN was typically 30 to 50% narrower than HSE06's, which may itself be too wide."], "structure": {"cell": {"a": 3.682, "c": 20.748}, "sites": [["Ca", "2c", 0, 0, 0.2271], ["Ca", "2d", "1/3", "2/3", 0.1095], ["Ca", "2d", "1/3", "2/3", 0.5586], ["Au", "1a", 0, 0, 0], ["N", "1b", 0, 0, 0.5], ["N", "2d", "1/3", "2/3", 0.8309], ["Br", "2d", "1/3", "2/3", 0.3343]], "relaxed_in": "r²SCAN", "starting_structure": "a calculated one, made by putting other elements into a structure from the Materials Project or the Crystallography Open Database and relaxing it with the learned potential PET-OMat"}, "values": {"electron_mass_mₑ": 0.3, "electron_masses_by_direction_mₑ": {"in the ab plane": 0.2, "along c": "over 50"}, "electron_density_of_states_mass_mₑ": 1.4, "effective_density_of_conduction_states_at_300_K_per_cm3": 4e+19, "conduction_bottom_at": "L", "distance_to_the_next_conduction_band_eV": 1.37, "hole_mass_mₑ": 6.9, "hole_masses_by_direction_mₑ": {"in the ab plane": 4.7, "along c": "over 50"}, "hole_density_of_states_mass_mₑ": 19, "effective_density_of_valence_states_at_300_K_per_cm3": 2.1e+21, "valence_top_at": "L", "distance_to_the_next_valence_band_eV": 0.0}, "ground_state": {"method": "r²SCAN", "program": "dft", "energy_above_hull_meV_per_atom": 7, "magnetic_order": "none"}, "notes_on_the_results": {"notes": ["Electrons, whose edge lies at L: 0.20 mₑ in the ab plane and 510 along c, with a harmonic mean of 0.30. Their density-of-states mass, with all bands and valleys, is 1.36 mₑ. At the edge's own wavevector, the next band lies 1.47 eV higher. Among the states within 0.1 eV of the edge, that vertical distance falls to about 1.37 eV.", "Holes, whose edge lies at L: 4.69 mₑ in the ab plane and 110 along c, with a harmonic mean of 6.88. Their density-of-states mass, with all bands and valleys, is 19.2 mₑ. At the edge's own wavevector, the next band lies 0.03 eV lower. Among the states within 0.1 eV of the edge, that vertical distance falls to zero."]}, "run_times": {"this_property": ["r²SCAN single point with band energies (12 atoms, 36 k-points, bands at 32 k-points): 20 s on 4 vCPUs (Intel Xeon).", "r²SCAN single point with band energies, 5 runs (12 atoms, 36 k-points): from 6 s (bands at 251 k-points) to 21 s (bands at 320 k-points) on 16 vCPUs, summing to 61 s.", "BoltzTraP2, band interpolation and Boltzmann transport (12 atoms, 7 bands, 599 irreducible k-points): 33 s on 4 vCPUs (Intel Xeon).", "Together these used 20 vCPU-minutes."]}}